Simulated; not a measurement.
{"material": "amorphous SiO₂/largely crystalline HfO₂ with an oxide layer of 50% Ce and 50% Sn", "family": "dipole layers between amorphous silica and largely crystalline hafnia", "design": {"dopant": "Sn", "codopant": "Ce", "share": 50}, "added_cations_1e14_per_cm2": {"Ce": 3.63, "Sn": 3.63}, "method": "Learned potentials made this structure. NEP89 quenched the two films, and PET-MAD relaxed them, and then, with every mass set to 25 u, melted the middle of the stack at 5000 K, held it at 3200 K for 4.5 ps, cooled it to 1400 K in 9 ps and then to 100 K, and relaxed it. r²SCAN at 500 eV (PAW, Γ point, dipole correction) then relaxed it for up to 12 steps, towards 0.12 eV/Å. Atoms tagged 0 stayed where the potentials put them, and those tagged 2 moved as one body. The undoped stacks' and crystalline oxides' values were calculated beforehand in the DFT code, with the same PAW files. A threshold shift is the vacuum step of a blank, which is the same stack with a layer of HfO₂, less this stack's.", "check_against_measurements": "This method missed its check: for six elements, differences between mean shifts were 0.32 V off, where 0.25 was allowed and predicting no change gives 0.44. That supports a large change's direction, and not its size. The other quantities are unchecked. No measured shift was compared for Ce. No measured shift was compared for Sn.", "limits": "There is no silicon channel, gate metal or fixed charge, and the layer was put at the interface by hand. The potentials have no explicit long-range electrostatics. PET-MAD's energies favour large dipoles more than r²SCAN's do, so it probably exaggerates differences between layers. The slab's free faces can set its gap. The melt's height is fixed by an assumed volume for each oxide, which the added thickness mostly repeats.", "note": "This is one small glass. Its step scatters from glass to glass by 0.6 to 1.2 V, depending on the layer, so only the mean of many is a prediction. A state's shares are as the DFT code divides it among the atoms, and another division would give other shares.", "zero_of_the_shifts": "The blank only adds HfO₂ to HfO₂, which should shift nothing, yet its vacuum step lies 0.26 ± 0.05 V from that of the stack with no layer, for an unknown cause. So the zero of these shifts is unsure by about that much, and those from the blank were mostly more negative than the measured ones.", "threshold_shift_of_all_cells_V": {"mean": -0.331, "standard_error": 0.055, "cells": 119, "mean_from_the_stack_with_no_layer": -0.073}, "r2SCAN": {"vacuum_step_hafnia_less_silica_eV": 0.304, "slab_gap_eV": 1.431, "highest_filled_state_shares": {"Si": 0.0, "O": 0.71, "Hf": 0.01, "Sn": 0.0, "Ce": 0.28}, "lowest_empty_state_shares": {"Si": 0.0, "O": 0.03, "Hf": 0.0, "Sn": 0.0, "Ce": 0.97}, "threshold_shift_V": -1.571, "largest_force_left_eV_per_angstrom": 0.073, "dopants": {"Ce": {"effective_coordination_number": 2.77, "oxygen_bond_angstrom": 1.988, "share_of_its_oxygens_on_Si": 0.0, "share_of_its_oxygens_on_Hf": 0.75}, "Sn": {"effective_coordination_number": 4.79, "oxygen_bond_angstrom": 2.016, "share_of_its_oxygens_on_Si": 0.38, "share_of_its_oxygens_on_Hf": 0.44}}, "Si_O_Si_bridges": 44, "oxygens_on_one_Si": 8, "O_O_bonds": 0}, "structure_from_the_learned_potentials": {"cell_angstrom": [10.5, 10.5, 29.0], "elements": "Si O Si O O O O O O Si O O Si O O O Si O O O Si O O O Si O O O O O Si O Si Si Si Si Si Si O O O O O Si Si O O O Si O O Si O Si Si O O Si O Si O O O O Si O O O O O Si O O O O Hf O O O O Hf O O Hf O Hf Hf O O O O O Hf O Hf O Hf O Hf Hf Hf O Hf O Hf O Hf O Hf O O Hf O O Hf O Hf O O O O O O Hf Hf Hf Hf O O O O Hf O O O O O O O O O Hf O O O Sn O O O O Sn Ce O O O O O Ce Ce O Ce O O Sn O O O Sn", "tags": "110101100111101110000000111110101111000111001001001010011001101110010001122221121222121211112112111212122211222112112211121112211222222211112212111111111111111111111111", "positions_angstrom": [[4.156, 3.962, 13.211], [10.19, 6.245, 13.885], [9.562, 9.841, 6.29], [0.133, 7.864, 11.876], [8.583, 8.67, 5.682], [7.55, 4.872, 9.841], [2.598, 8.232, 14.881], [3.155, 3.699, 7.845], [9.185, 4.072, 5.585], [2.618, 5.775, 11.164], [2.21, 0.35, 9.568], [10.372, 10.069, 10.746], [7.831, 8.358, 9.448], [2.905, 9.26, 7.577], [3.954, 8.935, 10.159], [5.594, 3.032, 9.815], [2.691, 9.349, 9.203], [1.441, 1.63, 7.28], [7.373, 2.01, 5.764], [2.531, 6.176, 7.295], [7.741, 3.559, 6.216], [5.068, 5.57, 7.574], [2.299, 7.861, 5.354], [6.284, 1.317, 8.036], [10.316, 0.403, 12.15], [1.385, 2.816, 9.604], [9.413, 7.95, 9.482], [3.384, 4.676, 12.001], [4.143, 9.719, 19.991], [8.574, 0.166, 7.307], [7.664, 0.698, 10.905], [7.752, 3.458, 7.872], [3.783, 8.561, 11.784], [6.847, 2.559, 8.925], [5.137, 2.244, 11.19], [10.35, 6.327, 12.303], [7.122, 0.737, 6.779], [2.515, 6.272, 5.677], [0.587, 4.054, 7.3], [2.936, 9.818, 12.374], [4.745, 5.109, 14.227], [3.204, 5.619, 9.654], [2.121, 0.061, 5.376], [1.067, 1.28, 5.712], [7.404, 5.944, 11.013], [4.037, 5.784, 5.2], [10.129, 0.573, 5.377], [1.474, 8.327, 9.573], [3.575, 5.255, 8.129], [0.416, 9.106, 6.801], [5.353, 3.099, 12.523], [7.108, 8.424, 6.38], [6.407, 5.597, 12.189], [5.492, 5.781, 6.014], [1.964, 9.177, 6.251], [7.668, 9.859, 10.005], [6.114, 0.946, 11.328], [1.657, 3.068, 8.017], [7.347, 8.009, 7.94], [2.064, 1.588, 10.586], [7.015, 7.408, 10.447], [6.373, 9.893, 6.221], [5.064, 8.269, 12.705], [0.983, 5.522, 11.34], [0.112, 8.531, 10.402], [0.985, 2.749, 5.002], [1.237, 5.369, 5.129], [8.032, 1.96, 9.882], [6.233, 7.219, 5.748], [6.572, 4.59, 5.688], [0.334, 4.105, 5.7], [7.32, 3.716, 16.404], [1.974, 9.358, 18.649], [2.316, 8.299, 22.177], [0.553, 3.365, 23.992], [4.065, 7.185, 22.464], [5.811, 5.778, 21.978], [2.428, 1.692, 18.352], [4.082, 1.711, 20.327], [7.569, 0.558, 23.929], [5.829, 0.396, 19.784], [4.061, 3.369, 23.99], [0.56, 0.556, 23.935], [4.059, 1.934, 22.466], [9.181, 6.887, 18.363], [0.565, 7.182, 22.47], [9.291, 5.527, 19.831], [7.557, 3.368, 23.988], [9.463, 4.254, 18.094], [4.071, 4.432, 20.136], [0.557, 1.426, 20.223], [2.883, 7.212, 11.79], [9.308, 4.518, 23.565], [9.75, 3.27, 11.418], [5.836, 5.662, 19.877], [2.304, 0.522, 21.98], [9.127, 0.513, 19.891], [1.676, 4.841, 15.389], [7.529, 3.091, 18.331], [2.307, 4.517, 23.565], [2.456, 0.39, 19.843], [5.809, 3.05, 22.17], [0.47, 7.985, 18.406], [4.058, 5.809, 23.932], [0.555, 1.932, 22.463], [4.072, 8.617, 23.992], [7.649, 8.325, 18.566], [0.587, 6.956, 20.25], [5.81, 4.519, 23.559], [7.565, 8.618, 23.99], [5.816, 8.302, 22.169], [2.245, 6.6, 15.992], [4.113, 3.345, 16.512], [9.308, 5.778, 21.985], [2.291, 5.51, 19.846], [5.66, 4.448, 18.205], [9.318, 9.77, 23.561], [9.319, 8.3, 22.177], [6.885, 6.222, 15.35], [9.158, 1.783, 18.355], [7.499, 9.722, 20.05], [0.57, 8.615, 23.998], [9.655, 9.427, 18.828], [4.054, 3.048, 18.63], [0.562, 2.917, 18.572], [7.56, 1.934, 22.459], [5.818, 9.767, 23.56], [7.595, 6.944, 20.374], [5.881, 9.549, 18.136], [5.813, 0.525, 21.978], [7.556, 5.81, 23.937], [7.565, 7.185, 22.465], [4.062, 0.558, 23.934], [2.306, 3.046, 22.18], [9.314, 0.525, 21.974], [2.302, 5.774, 21.982], [0.169, 10.148, 13.568], [5.83, 1.871, 18.379], [4.036, 6.934, 20.225], [0.515, 4.357, 20.126], [0.559, 5.807, 23.942], [2.317, 9.767, 23.566], [7.504, 1.74, 20.344], [9.307, 3.052, 22.172], [7.738, 8.046, 13.53], [2.364, 2.849, 15.631], [1.065, 1.436, 11.853], [2.263, 4.14, 18.355], [6.044, 7.032, 18.401], [0.43, 7.613, 16.398], [6.092, 6.865, 13.651], [4.178, 8.237, 18.325], [7.554, 4.42, 19.888], [2.441, 0.809, 15.522], [2.186, 6.755, 18.132], [8.158, 8.75, 16.593], [4.197, 6.476, 16.513], [9.62, 4.142, 9.89], [9.57, 4.311, 15.57], [3.56, 1.962, 11.008], [9.15, 8.223, 14.955], [8.714, 0.76, 12.144], [8.988, 5.919, 11.513], [2.14, 9.988, 14.172], [0.592, 2.763, 16.538], [3.135, 2.913, 13.837], [9.555, 3.211, 14.155], [5.555, 4.902, 16.199]]}, "structure_after_r2SCAN": {"cell_angstrom": [10.5, 10.5, 29.0], "elements": "Si O Si O O O O O O Si O O Si O O O Si O O O Si O O O Si O O O O O Si O Si Si Si Si Si Si O O O O O Si Si O O O Si O O Si O Si Si O O Si O Si O O O O Si O O O O O Si O O O O Hf O O O O Hf O O Hf O Hf Hf O O O O O Hf O Hf O Hf O Hf Hf Hf O Hf O Hf O Hf O Hf O O Hf O O Hf O Hf O O O O O O Hf Hf Hf Hf O O O O Hf O O O O O O O O O Hf O O O Sn O O O O Sn Ce O O O O O Ce Ce O Ce O O Sn O O O Sn", "tags": "110101100111101110000000111110101111000111001001001010011001101110010001122221121222121211112112111212122211222112112211121112211222222211112212111111111111111111111111", "positions_angstrom": [[4.256, 4.058, 13.233], [10.163, 6.355, 13.894], [9.562, 9.841, 6.29], [0.156, 7.889, 11.819], [8.583, 8.67, 5.682], [7.588, 4.674, 10.007], [2.592, 8.386, 14.814], [3.155, 3.699, 7.845], [9.185, 4.072, 5.585], [2.676, 5.817, 11.188], [2.278, 0.371, 9.55], [10.384, 10.11, 10.693], [7.841, 8.32, 9.449], [2.905, 9.26, 7.577], [3.998, 8.957, 10.134], [5.592, 3.017, 9.815], [2.727, 9.359, 9.198], [1.441, 1.63, 7.28], [7.373, 2.01, 5.764], [2.531, 6.176, 7.295], [7.741, 3.559, 6.216], [5.068, 5.57, 7.574], [2.299, 7.861, 5.354], [6.284, 1.317, 8.036], [10.313, 0.414, 12.12], [1.4, 2.797, 9.608], [9.436, 7.998, 9.428], [3.585, 4.802, 11.971], [4.116, 10.02, 19.99], [8.574, 0.166, 7.307], [7.626, 0.646, 10.92], [7.752, 3.458, 7.872], [3.816, 8.619, 11.768], [6.864, 2.564, 8.941], [5.155, 2.275, 11.22], [10.404, 6.376, 12.328], [7.122, 0.737, 6.779], [2.515, 6.272, 5.677], [0.587, 4.054, 7.3], [3.0, 9.902, 12.345], [4.856, 5.202, 14.234], [3.178, 5.632, 9.643], [2.121, 0.061, 5.376], [1.067, 1.28, 5.712], [7.488, 5.869, 11.063], [4.037, 5.784, 5.2], [10.129, 0.573, 5.377], [1.495, 8.358, 9.544], [3.575, 5.255, 8.129], [0.416, 9.106, 6.801], [5.411, 3.124, 12.548], [7.108, 8.424, 6.38], [6.578, 5.625, 12.321], [5.492, 5.781, 6.014], [1.964, 9.177, 6.251], [7.601, 9.799, 10.031], [6.092, 0.945, 11.344], [1.657, 3.068, 8.017], [7.347, 8.009, 7.94], [2.114, 1.58, 10.593], [7.077, 7.275, 10.386], [6.373, 9.893, 6.221], [5.113, 8.299, 12.643], [1.063, 5.497, 11.454], [0.128, 8.567, 10.359], [0.985, 2.749, 5.002], [1.237, 5.369, 5.129], [8.032, 1.902, 9.893], [6.233, 7.219, 5.748], [6.572, 4.59, 5.688], [0.334, 4.105, 5.7], [7.28, 3.948, 16.451], [1.942, 9.629, 18.685], [2.29, 8.608, 22.177], [0.527, 3.675, 23.992], [4.039, 7.494, 22.464], [5.785, 6.088, 21.978], [2.417, 1.957, 18.336], [4.045, 2.009, 20.33], [7.544, 0.868, 23.929], [5.807, 0.679, 19.794], [4.035, 3.679, 23.991], [0.534, 0.866, 23.935], [4.033, 2.244, 22.466], [9.167, 7.154, 18.348], [0.539, 7.492, 22.471], [9.265, 5.821, 19.838], [7.531, 3.677, 23.988], [9.429, 4.514, 18.125], [4.042, 4.736, 20.154], [0.537, 1.726, 20.215], [2.88, 7.292, 11.754], [9.282, 4.827, 23.565], [9.709, 3.142, 11.71], [5.809, 5.955, 19.885], [2.278, 0.831, 21.98], [9.113, 0.789, 19.891], [1.722, 5.062, 15.354], [7.511, 3.348, 18.393], [2.281, 4.826, 23.566], [2.427, 0.682, 19.848], [5.783, 3.359, 22.17], [0.448, 8.262, 18.394], [4.032, 6.118, 23.932], [0.529, 2.241, 22.463], [4.046, 8.927, 23.992], [7.624, 8.606, 18.57], [0.564, 7.256, 20.239], [5.784, 4.828, 23.56], [7.539, 8.927, 23.99], [5.79, 8.611, 22.169], [2.248, 6.801, 16.005], [4.102, 3.555, 16.53], [9.282, 6.087, 21.985], [2.262, 5.802, 19.857], [5.619, 4.726, 18.229], [9.292, 10.08, 23.561], [9.293, 8.609, 22.177], [6.902, 6.442, 15.409], [9.134, 2.043, 18.343], [7.482, 10.017, 20.054], [0.544, 8.924, 23.998], [9.632, 9.695, 18.834], [4.026, 3.329, 18.654], [0.54, 3.204, 18.586], [7.535, 2.243, 22.459], [5.792, 10.076, 23.561], [7.579, 7.249, 20.364], [5.863, 9.835, 18.153], [5.787, 0.834, 21.978], [7.53, 6.12, 23.938], [7.539, 7.494, 22.465], [4.036, 0.868, 23.934], [2.28, 3.355, 22.18], [9.288, 0.834, 21.974], [2.276, 6.083, 21.982], [0.192, 10.178, 13.528], [5.802, 2.149, 18.4], [4.008, 7.246, 20.217], [0.493, 4.65, 20.137], [0.533, 6.116, 23.942], [2.291, 10.077, 23.566], [7.495, 2.039, 20.333], [9.281, 3.362, 22.172], [7.8, 8.187, 13.484], [2.361, 3.077, 15.636], [1.096, 1.419, 11.835], [2.24, 4.427, 18.368], [6.018, 7.312, 18.401], [0.421, 7.858, 16.375], [6.187, 6.995, 13.665], [4.154, 8.522, 18.351], [7.52, 4.722, 19.906], [2.348, 1.019, 15.443], [2.173, 7.034, 18.122], [8.136, 8.975, 16.577], [4.191, 6.677, 16.485], [9.656, 3.953, 10.149], [9.484, 4.486, 15.61], [3.572, 2.02, 11.048], [9.174, 8.442, 14.972], [8.696, 0.69, 12.136], [9.095, 5.89, 11.478], [2.175, 10.148, 14.131], [0.596, 3.03, 16.556], [3.152, 3.087, 13.839], [9.39, 3.282, 14.294], [5.543, 5.123, 16.226]]}, "run_times": ["melt and quench of 2 cells with the learned potential PET-MAD, 64 runs (168 atoms): 2,200 to 5,643 s each on 4 vCPUs (AMD EPYC, Intel Xeon).", "r²SCAN relaxation, 127 runs (168 atoms): 482 to 7,716 s each on 16 vCPUs (AMD EPYC, Intel Xeon).", "HSE06 single point, 4 runs (168 atoms): 494 to 1,278 s each on 16 vCPUs (AMD EPYC, Intel Xeon)."]}